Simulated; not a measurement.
{"formula": "Tl3NbSe4", "space_group": "I-43m", "property": "surface energy and band edges", "of": {"face": "(1 1 0)", "termination": "half a plane of Tl, with Se at 0.81 Å beneath it as cut"}, "method": {"name": "r²SCAN+rVV10 on a slab, with HSE06 for the band edges that are marked so", "program": "dft", "known_error": "In our tests on ten faces, ionisation energies were on average 0.4 eV off in HSE06 and 0.8 in r²SCAN, and up to 1.1 and 1.7 too low (MgO), and seven faces' affinities 0.3 and 0.4 eV off on average, and up to 0.9 and 1.2; the surface energy is untested."}, "notes": ["The cut leaves half of one plane on each side, and a face that ends in a whole plane can have very different values.", "The cut breaks 9.2 Tl–Se (3.21 Å) bonds per nm², besides 13.7 Tl–Se (3.85 Å) contacts, for the two new faces together.", "The slab is bare and stoichiometric. A learned potential (PET-OMat) chose its cut and starting positions, from which r²SCAN+rVV10 relaxed it, with its middle held. A reconstruction may have been missed.", "The remaining notes are on the crystal's structure and ground state.", "The gap in r²SCAN+rVV10 is typically 20 to 30% too narrow, by our tests.", "With spin–orbit coupling a gap in r²SCAN+rVV10 is usually too narrow, so it needn't be nearer the real one than the gap without."], "values": {"surface_energy_J_per_m2": 0.26, "ionisation_energy_eV": 5.35, "electron_affinity_eV": 3.17, "ionisation_energy_hse06_eV": 5.51, "electron_affinity_hse06_eV": 2.9, "gap_at_face_eV": 2.18, "tensile_surface_stress_averaged_over_directions_N_per_m": 0.1, "outer_atoms_move_out_from_slab_middle_A": {"Tl": -0.45}}, "structure": {"cell": {"a": 7.858}, "sites": [["Tl", "6b", 0, 0.5, 0.5], ["Nb", "2a", 0, 0, 0], ["Se", "8c", 0.1768, 0.1768, 0.1768]], "relaxed_in": "r²SCAN+rVV10", "starting_structure": "a calculated one from the Materials Project", "slab": {"atoms": 32, "thickness_A": 22.2, "surface_cell": {"a": 6.81, "b": 6.81, "gamma": 109.5}}}, "ground_state": {"method": "r²SCAN+rVV10", "program": "dft", "energy_above_hull_meV_per_atom": 0, "magnetic_order": "none"}, "notes_on_the_results": {"notes": ["The values leave out spin–orbit coupling, which takes the crystal's gap from 2.18 to 1.91 eV, and can move both band edges."]}, "run_times": {"this_property": ["The learned potential PET-OMat, first guess at the structure, which DFT may not use (8 atoms): 7 s on 4 vCPUs (Intel Xeon).", "The learned potential PET-OMat, screening and relaxations of candidate slabs, 4 runs (at most 128 atoms): from 60 s (1 face) to 3.0 min (8 faces) on 16 vCPUs (AMD EPYC), summing to 8.0 min.", "r²SCAN+rVV10 relaxation in a fixed cell, 2 runs (24 atoms, 9 k-points, cell with vacuum, 5 steps): 26 s to 2.2 min each on 4 vCPUs (Intel Xeon).", "r²SCAN+rVV10 single point, 4 runs: from 9 s (8 atoms, 45 k-points) to 37 s (24 atoms, 9 k-points, cell with vacuum) on 4 vCPUs, summing to 90 s.", "r²SCAN+rVV10 relaxation in a fixed cell, 4 runs (cell with vacuum): from 15 s (40 atoms, 4 k-points, 6 steps) to 61 s (64 atoms, 4 k-points, 7 steps) on 16 vCPUs, summing to 2.5 min.", "r²SCAN+rVV10 single point, 8 runs (cell with vacuum): from 6 s (40 atoms, 4 k-points) to 4.9 min (64 atoms, 35 k-points) on 16 vCPUs, summing to 7.2 min.", "r²SCAN+rVV10 single point, 5 runs: from 13 s (8 atoms, 60 k-points) to 3.5 min (8 atoms, 945 k-points) on 4 vCPUs (Intel Xeon), summing to 4.8 min.", "r²SCAN+rVV10 single point with band energies, 3 runs (cell with vacuum): from 46 s (40 atoms, 9 k-points, bands at 10 k-points) to 1.9 min (64 atoms, 4 k-points, bands at 6 k-points) on 16 vCPUs (Intel Xeon), summing to 3.9 min.", "r²SCAN+rVV10 single point with band energies, 2 runs (8 atoms, bands at 1 k-point): 7 s (3×3×3 k-mesh) and 8 s (32 k-points) on 4 vCPUs (Intel Xeon).", "HSE06 single point (8 atoms, 32 k-points): 13 s on 16 vCPUs (Intel Xeon).", "HSE06 single point, 3 runs (4 k-points, cell with vacuum): from 19 s (24 atoms) to 54 s (40 atoms) on 16 vCPUs, summing to 1.7 min.", "Together these used 6.9 vCPU-hours.", "These runs were for 4 cuts of its faces together."]}}